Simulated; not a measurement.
{"formula": "Ca2Y", "space_group": "P-3m1", "property": "plasma frequency and Fermi velocity", "method": {"name": "r²SCAN", "program": "The DFT code and BoltzTraP2 26.3.1", "known_error": "In our tests on 28 metals, its plasma frequencies missed the measured ones by 13% in the median and were mostly too high, most of all in the magnets Fe and FeSn, at 1.7 and 2.6 times the measured."}, "notes": ["BoltzTraP2 interpolated the bands from 231 irreducible k-points. The sums over the Fermi surface are at 300 K, without spin–orbit coupling. The plasma frequency is Drude's, unscreened. All electrons are taken to have one mean free path λ, which isn't calculated. Correlations that make electrons heavier are left out.", "These are the figures of the magnetic order that is given, and can change much with that order.", "The remaining notes are on the crystal's structure and ground state.", "r²SCAN can give a metal moments that are too large, or that the real one lacks, and can choose the wrong order."], "caution": "The crystal's structure or ground state is in some doubt; see the notes after the results.", "values": {"plasma_frequency_eV": 2.25, "rms_fermi_velocity_1e5_m_per_s": 2.47, "resistivity_times_mean_free_path_1e-16_ohm_m2": 26.3, "lowest_plasma_frequency_eV": 2.22, "highest_plasma_frequency_eV": 2.31, "resistivity_times_mean_free_path_along_best_axis_1e-16_ohm_m2": 21.5, "resistivity_times_mean_free_path_along_worst_axis_1e-16_ohm_m2": 29.5}, "structure": {"cell": {"a": 3.792, "c": 9.474}, "sites": [["Ca", "2d", "1/3", "2/3", 0.3235], ["Y", "1a", 0, 0, 0]], "relaxed_in": "r²SCAN", "starting_structure": "a calculated one from the Alexandria database"}, "ground_state": {"method": "r²SCAN", "program": "dft", "energy_above_hull_meV_per_atom": 93, "magnetic_order": "antiferromagnetic", "kind_of_order_is_decided_in_this_method": false}, "notes_on_the_results": {"notes": ["The plasma frequency is 2.22 eV in the ab plane and 2.31 along c, with a root mean square of 2.25. On their own k-mesh, these sums have 1.26 states per eV and atom at the Fermi level.", "The resistivity times λ is 29.5 × 10⁻¹⁶ Ω m² in the ab plane and 21.5 along c, with a harmonic mean of 26.3.", "The remaining notes are on the crystal's structure and ground state.", "Another structure of this formula, one built by analogy in space group P-3m1 too but with its atoms arranged differently, lies 53 meV per atom below the crystal.", "The magnetic order is undecided, since the lowest states are too close to rank with confidence."]}, "run_times": {"this_property": ["r²SCAN single point with band energies, 5 runs (6 atoms, 972 k-points, spin-polarised): from 16 s (bands at 38 k-points) to 51 s (bands at 320 k-points) on 16 vCPUs, summing to 3.1 min.", "BoltzTraP2, band interpolation and Boltzmann transport, 3 runs (6 atoms, 18 bands): from 4 s (101 irreducible k-points) to 5 s (38 irreducible k-points) on 4 vCPUs (AMD EPYC), summing to 13 s.", "Together these used 50 vCPU-minutes."]}}